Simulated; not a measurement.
{"material": "amorphous SiO₂/largely crystalline HfO₂ with an oxide layer of 50% B and 50% Mg", "family": "dipole layers between amorphous silica and largely crystalline hafnia", "design": {"dopant": "Mg", "codopant": "B", "share": 50}, "added_cations_1e14_per_cm2": {"B": 3.63, "Mg": 3.63}, "method": "Learned potentials made this structure. NEP89 quenched the two films, and PET-MAD relaxed them, and then, with every mass set to 25 u, melted the middle of the stack at 5000 K, held it at 3200 K for 4.5 ps, cooled it to 1400 K in 9 ps and then to 100 K, and relaxed it. r²SCAN at 500 eV (PAW, Γ point, dipole correction) then relaxed it for up to 12 steps, towards 0.12 eV/Å. Atoms tagged 0 stayed where the potentials put them, and those tagged 2 moved as one body. The undoped stacks' and crystalline oxides' values were calculated beforehand in the DFT code, with the same PAW files. A threshold shift is the vacuum step of a blank, which is the same stack with a layer of HfO₂, less this stack's.", "check_against_measurements": "This method missed its check: for six elements, differences between mean shifts were 0.32 V off, where 0.25 was allowed and predicting no change gives 0.44. That supports a large change's direction, and not its size. The other quantities are unchecked.", "limits": "There is no silicon channel, gate metal or fixed charge, and the layer was put at the interface by hand. The potentials have no explicit long-range electrostatics. PET-MAD's energies favour large dipoles more than r²SCAN's do, so it probably exaggerates differences between layers. The slab's free faces can set its gap. The melt's height is fixed by an assumed volume for each oxide, which the added thickness mostly repeats.", "note": "This is one small glass. Its step scatters from glass to glass by 0.6 to 1.2 V, depending on the layer, so only the mean of many is a prediction. A state's shares are as the DFT code divides it among the atoms, and another division would give other shares.", "zero_of_the_shifts": "The blank only adds HfO₂ to HfO₂, which should shift nothing, yet its vacuum step lies 0.26 ± 0.05 V from that of the stack with no layer, for an unknown cause. So the zero of these shifts is unsure by about that much, and those from the blank were mostly more negative than the measured ones. This layer's mean shift is negative from the blank and positive from the stack with no layer, so the calculation doesn't show which way it moves a threshold.", "threshold_shift_of_all_cells_V": {"mean": -0.23, "standard_error": 0.079, "cells": 127, "mean_from_the_stack_with_no_layer": 0.039}, "r2SCAN": {"vacuum_step_hafnia_less_silica_eV": -0.236, "slab_gap_eV": 3.572, "highest_filled_state_shares": {"O": 0.96, "Si": 0.0, "Hf": 0.04, "Mg": 0.0, "B": 0.0}, "lowest_empty_state_shares": {"O": 0.4, "Si": 0.0, "Hf": 0.59, "Mg": 0.0, "B": 0.01}, "threshold_shift_V": -1.404, "largest_force_left_eV_per_angstrom": 0.128, "dopants": {"B": {"effective_coordination_number": 2.96, "oxygen_bond_angstrom": 1.371, "share_of_its_oxygens_on_Si": 0.09, "share_of_its_oxygens_on_Hf": 0.82}, "Mg": {"effective_coordination_number": 4.72, "oxygen_bond_angstrom": 2.062, "share_of_its_oxygens_on_Si": 0.41, "share_of_its_oxygens_on_Hf": 0.53}}, "Si_O_Si_bridges": 43, "oxygens_on_one_Si": 10, "O_O_bonds": 0}, "HSE06_on_that_structure": {"vacuum_step_hafnia_less_silica_eV": -0.322, "slab_gap_eV": 4.643}, "structure_from_the_learned_potentials": {"cell_angstrom": [10.5, 10.5, 28.0], "elements": "O O Si O Si O Si O O O O Si O Si O O Si O O O O O O Si O O O O Si O O O Si Si Si O O Si O O Si O Si O O Si Si O O Si O Si Si O Si Si O O O O O O O O O O O Si O O Si Si O O Hf Hf O O O Hf Hf O O O O Hf Hf O Hf O Hf Hf O O O O O O O Hf Hf O O O O O O O O O Hf Hf O O O Hf Hf O O Hf O Hf O O O O Hf O Hf Hf O Hf Hf O O O O O Hf O Hf O O O O O O Mg B O O O Mg B B O O B Mg O Mg O", "tags": "000011001110110101010000001100001000010110110011101011110100011001001010111221221112122122212111212211112111122112121222212221112221122212121221111111111111111111", "positions_angstrom": [[2.664, 7.051, 7.261], [5.564, 3.476, 7.732], [6.219, 0.589, 6.762], [2.446, 10.055, 8.672], [3.014, 8.524, 17.27], [5.876, 0.441, 10.174], [6.163, 3.412, 6.232], [1.375, 8.033, 5.228], [6.546, 10.102, 12.671], [6.68, 6.833, 9.862], [9.881, 8.162, 11.455], [8.824, 4.387, 7.05], [2.964, 9.819, 16.189], [5.149, 4.271, 11.477], [7.292, 1.156, 7.874], [0.735, 5.68, 10.938], [5.41, 6.345, 5.738], [4.028, 7.194, 9.537], [6.736, 7.254, 5.429], [0.243, 10.178, 9.951], [0.376, 8.959, 7.479], [8.032, 5.595, 7.73], [9.531, 3.603, 8.29], [0.558, 3.048, 8.312], [3.46, 4.846, 8.31], [6.916, 9.828, 6.028], [0.511, 5.878, 14.072], [6.802, 4.19, 11.449], [0.179, 8.973, 5.881], [4.008, 6.889, 5.044], [3.392, 2.081, 8.332], [5.607, 4.732, 5.414], [0.519, 4.073, 11.118], [7.649, 8.38, 6.22], [3.836, 6.4, 8.188], [9.908, 4.815, 5.909], [5.872, 1.86, 5.765], [9.507, 9.753, 10.904], [5.21, 6.528, 7.337], [1.238, 7.835, 9.639], [8.006, 3.109, 11.506], [7.77, 8.082, 7.83], [5.252, 7.158, 10.589], [9.308, 6.704, 9.505], [9.162, 8.438, 5.582], [3.307, 0.58, 7.71], [7.884, 6.802, 8.777], [9.309, 10.399, 12.332], [9.375, 4.008, 11.439], [0.934, 4.253, 5.804], [1.046, 3.571, 12.532], [4.21, 3.451, 8.596], [7.325, 0.759, 9.506], [4.052, 0.499, 12.118], [1.081, 9.269, 8.895], [5.29, 10.224, 11.543], [0.987, 2.714, 5.182], [4.565, 3.521, 10.181], [1.383, 4.032, 7.333], [1.86, 5.415, 5.17], [4.829, 0.07, 7.458], [1.012, 3.18, 9.86], [7.96, 2.033, 10.321], [2.594, 0.757, 6.255], [7.766, 3.491, 6.25], [7.965, 2.602, 13.064], [0.278, 0.039, 5.374], [2.464, 6.873, 5.641], [5.161, 8.596, 11.288], [0.528, 1.597, 7.564], [0.069, 7.051, 10.416], [1.073, 1.298, 6.034], [4.916, 5.885, 11.551], [7.794, 3.636, 18.613], [9.405, 5.186, 18.487], [2.566, 8.677, 22.535], [1.095, 8.68, 21.142], [8.217, 5.14, 14.312], [9.066, 8.688, 20.934], [2.568, 1.676, 22.535], [7.484, 6.699, 15.428], [5.174, 8.894, 14.215], [8.485, 8.848, 18.302], [1.42, 10.429, 22.956], [6.765, 8.503, 16.518], [2.567, 5.174, 22.533], [10.483, 3.427, 21.42], [5.357, 3.296, 19.318], [7.82, 5.179, 22.519], [3.865, 6.926, 22.905], [5.23, 6.928, 21.429], [10.003, 1.748, 18.458], [3.864, 10.427, 22.91], [8.301, 1.041, 17.722], [7.364, 8.075, 13.7], [4.898, 4.995, 17.186], [9.066, 1.678, 20.937], [4.761, 3.534, 12.847], [1.098, 5.176, 21.136], [5.228, 10.428, 21.432], [6.171, 5.028, 18.684], [9.166, 7.817, 15.403], [6.017, 10.428, 19.262], [2.485, 7.256, 16.411], [3.812, 8.682, 20.949], [4.622, 8.731, 17.549], [10.28, 6.805, 19.316], [10.475, 3.231, 15.34], [0.684, 1.548, 16.818], [6.342, 8.679, 21.136], [5.231, 3.427, 21.429], [0.657, 7.038, 15.635], [7.635, 5.943, 17.442], [6.344, 1.676, 21.143], [0.945, 8.646, 14.227], [10.485, 6.928, 21.418], [6.481, 8.589, 18.639], [9.117, 6.931, 22.887], [6.674, 10.426, 22.954], [7.819, 8.679, 22.521], [9.07, 5.18, 20.934], [5.177, 9.953, 15.842], [1.42, 3.428, 22.956], [9.115, 10.431, 22.898], [3.816, 1.675, 20.949], [0.085, 0.115, 19.331], [8.505, 9.719, 16.394], [10.452, 3.546, 19.138], [7.822, 1.677, 22.525], [10.482, 10.431, 21.422], [3.864, 3.423, 22.905], [10.01, 4.288, 13.784], [6.611, 1.815, 18.8], [6.344, 5.179, 21.135], [6.675, 3.431, 22.95], [1.422, 6.925, 22.95], [5.75, 6.886, 19.329], [9.115, 3.429, 22.89], [0.126, 8.693, 18.799], [3.816, 5.174, 20.949], [1.116, 10.233, 15.326], [1.098, 1.679, 21.14], [6.676, 6.93, 22.949], [0.187, 9.159, 16.835], [2.098, 8.651, 18.564], [1.696, 1.635, 14.7], [5.61, 3.391, 15.554], [6.547, 4.021, 13.831], [5.33, 4.73, 15.956], [7.046, 0.178, 15.321], [10.363, 5.675, 16.88], [5.74, 5.624, 15.027], [3.615, 1.93, 13.316], [0.832, 2.232, 15.599], [6.356, 8.965, 13.519], [8.236, 9.96, 9.899], [9.608, 0.059, 14.897], [5.181, 2.116, 15.919], [9.547, 8.692, 13.495], [4.557, 1.346, 14.999], [8.075, 0.714, 13.652], [5.482, 1.521, 17.111]]}, "structure_after_r2SCAN": {"cell_angstrom": [10.5, 10.5, 28.0], "elements": "O O Si O Si O Si O O O O Si O Si O O Si O O O O O O Si O O O O Si O O O Si Si Si O O Si O O Si O Si O O Si Si O O Si O Si Si O Si Si O O O O O O O O O O O Si O O Si Si O O Hf Hf O O O Hf Hf O O O O Hf Hf O Hf O Hf Hf O O O O O O O Hf Hf O O O O O O O O O Hf Hf O O O Hf Hf O O Hf O Hf O O O O Hf O Hf Hf O Hf Hf O O O O O Hf O Hf O O O O O O Mg B O O O Mg B B O O B Mg O Mg O", "tags": "000011001110110101010000001100001000010110110011101011110100011001001010111221221112122122212111212211112111122112121222212221112221122212121221111111111111111111", "positions_angstrom": [[2.664, 7.051, 7.261], [5.564, 3.476, 7.732], [6.219, 0.589, 6.762], [2.446, 10.055, 8.672], [3.685, 8.637, 17.277], [5.91, 0.324, 10.167], [6.163, 3.412, 6.232], [1.375, 8.033, 5.228], [6.881, 10.01, 12.574], [6.695, 6.813, 9.856], [10.002, 8.198, 11.466], [8.824, 4.387, 7.05], [3.61, 9.944, 16.211], [5.204, 4.264, 11.485], [7.292, 1.156, 7.874], [0.752, 5.701, 10.978], [5.41, 6.345, 5.738], [4.057, 7.21, 9.53], [6.736, 7.254, 5.429], [0.286, 10.183, 9.906], [0.376, 8.959, 7.479], [8.032, 5.595, 7.73], [9.531, 3.603, 8.29], [0.558, 3.048, 8.312], [3.46, 4.846, 8.31], [6.916, 9.828, 6.028], [1.317, 6.006, 14.047], [6.859, 4.231, 11.44], [0.179, 8.973, 5.881], [4.008, 6.889, 5.044], [3.392, 2.081, 8.332], [5.607, 4.732, 5.414], [0.444, 4.094, 11.052], [7.649, 8.38, 6.22], [3.836, 6.4, 8.188], [9.908, 4.815, 5.909], [5.872, 1.86, 5.765], [9.59, 9.771, 10.9], [5.21, 6.528, 7.337], [1.274, 7.811, 9.602], [8.07, 3.138, 11.414], [7.77, 8.082, 7.83], [5.273, 7.142, 10.597], [9.326, 6.754, 9.515], [9.162, 8.438, 5.582], [3.307, 0.58, 7.71], [7.9, 6.803, 8.782], [9.6, 10.482, 12.306], [9.335, 4.036, 11.026], [0.934, 4.253, 5.804], [0.902, 3.56, 12.487], [4.21, 3.451, 8.596], [7.337, 0.715, 9.502], [4.351, 0.467, 12.322], [1.102, 9.249, 8.879], [5.49, 10.144, 11.619], [0.987, 2.714, 5.182], [4.604, 3.513, 10.184], [1.383, 4.032, 7.333], [1.86, 5.415, 5.17], [4.829, 0.07, 7.458], [1.073, 3.209, 9.835], [7.906, 2.005, 10.297], [2.594, 0.757, 6.255], [7.766, 3.491, 6.25], [8.116, 2.656, 12.966], [0.278, 0.039, 5.374], [2.464, 6.873, 5.641], [5.24, 8.539, 11.364], [0.528, 1.597, 7.564], [0.106, 7.061, 10.414], [1.073, 1.298, 6.034], [4.923, 5.866, 11.534], [8.805, 3.583, 18.604], [10.359, 5.257, 18.468], [3.604, 8.775, 22.524], [2.133, 8.778, 21.13], [8.823, 5.221, 14.312], [10.104, 8.786, 20.923], [3.605, 1.773, 22.523], [8.134, 6.809, 15.427], [5.704, 8.899, 14.306], [9.18, 8.9, 18.295], [2.458, 10.526, 22.944], [7.447, 8.586, 16.532], [3.604, 5.271, 22.521], [11.521, 3.524, 21.408], [6.31, 3.412, 19.316], [8.858, 5.277, 22.508], [4.902, 7.024, 22.894], [6.267, 7.026, 21.418], [10.682, 1.896, 18.588], [4.901, 10.524, 22.899], [9.058, 1.055, 17.708], [7.874, 8.114, 13.712], [5.763, 5.102, 17.255], [10.104, 1.776, 20.926], [4.912, 3.582, 12.9], [2.136, 5.274, 21.125], [6.265, 10.525, 21.42], [7.107, 5.13, 18.682], [9.817, 7.907, 15.311], [6.79, 10.537, 19.258], [3.215, 7.39, 16.355], [4.85, 8.779, 20.938], [5.292, 8.839, 17.58], [11.191, 6.876, 19.293], [11.19, 3.403, 15.583], [1.34, 1.564, 16.875], [7.38, 8.777, 21.124], [6.268, 3.524, 21.417], [1.396, 7.226, 15.569], [8.484, 5.962, 17.412], [7.382, 1.774, 21.131], [1.585, 8.834, 14.183], [11.523, 7.026, 21.406], [7.179, 8.692, 18.629], [10.155, 7.029, 22.876], [7.712, 10.523, 22.942], [8.857, 8.777, 22.509], [10.108, 5.278, 20.923], [5.806, 10.026, 15.859], [2.457, 3.526, 22.944], [10.153, 10.528, 22.886], [4.854, 1.772, 20.937], [0.903, 0.228, 19.313], [9.182, 9.832, 16.374], [11.436, 3.654, 19.102], [8.859, 1.774, 22.514], [11.519, 10.528, 21.411], [4.902, 3.521, 22.893], [10.669, 4.505, 14.072], [7.408, 1.874, 18.736], [7.382, 5.277, 21.123], [7.713, 3.529, 22.939], [2.46, 7.023, 22.939], [6.622, 6.954, 19.319], [10.152, 3.527, 22.879], [0.759, 8.805, 18.794], [4.854, 5.272, 20.937], [1.758, 10.383, 15.344], [2.136, 1.777, 21.129], [7.714, 7.027, 22.937], [0.833, 9.238, 16.794], [2.746, 8.747, 18.539], [2.329, 1.812, 14.751], [6.162, 3.512, 15.5], [6.926, 4.187, 13.714], [6.025, 4.841, 15.977], [7.665, 0.232, 15.299], [11.137, 5.836, 16.796], [6.362, 5.744, 15.017], [4.036, 1.934, 13.503], [1.499, 2.347, 15.739], [6.829, 8.949, 13.512], [8.295, 9.952, 9.93], [10.234, 0.178, 14.85], [5.84, 2.224, 15.919], [10.148, 8.894, 13.494], [5.199, 1.414, 15.049], [8.512, 0.854, 13.637], [6.237, 1.678, 17.101]]}, "run_times": ["melt and quench of 2 cells with the learned potential PET-MAD, 64 runs (162 atoms): 2,674 to 4,575 s each on 4 vCPUs (AMD EPYC, Intel Xeon).", "r²SCAN relaxation, 128 runs (162 atoms): 99 to 1,332 s each on 16 vCPUs (AMD EPYC, Intel Xeon).", "HSE06 single point, 4 runs (162 atoms): 365 to 832 s each on 16 vCPUs (AMD EPYC, Intel Xeon)."]}